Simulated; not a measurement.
{"formula": "K8As2Se", "space_group": "Immm", "property": "refractive index and optical absorption", "method": {"name": "r²SCAN+rVV10 by independent particles, moved to HSE06's gap, without excitons, local fields, phonons or spin–orbit coupling", "program": "dft", "known_error": "In our tests on 54 crystals with direct gaps over 1.2 eV, it missed the refractive index measured below the gap by 3% on average, while Abbe numbers were about a quarter too high, and absorption near the edge was often only half the measured."}, "notes": ["The onsets share the error of HSE06's gap. In our tests on 150 semiconductors to which it gave 1 to 4 eV, HSE06 missed the measured gap by 0.3 eV on average, and was up to about 1 eV too narrow in ionic ones."], "caution": "Some of these results are doubtful; see the notes after them.", "values": {"refractive_index_at_long_wavelengths": 2.31, "electronic_permittivity": 5.35, "refractive_index_at_589_nm": 2.61, "refractive_index_at_589_nm_by_polarisation": {"along a": 2.54, "along b": 2.48, "along c": 2.81}, "birefringence_at_long_wavelengths": 0.046, "birefringence_at_589_nm": 0.332, "abbe_number": null, "onset_of_direct_absorption_at_1_per_μm_eV": 1.28, "onset_above_band_gap_eV": 0.2, "onset_of_direct_absorption_at_10_per_μm_eV": 2.23, "direct_absorption_at_589_nm_per_μm": 7.9, "efficiency_of_an_ideal_solar_cell_0.5_μm_thick_by_direct_absorption_percent": 27.8}, "structure": {"cell": {"a": 5.573, "b": 7.868, "c": 16.837}, "sites": [["K", "4g", 0, 0.2762, 0], ["K", "4i", 0, 0, 0.1856], ["K", "8l", 0, 0.236, 0.3493], ["As", "4j", 0.5, 0, 0.321], ["Se", "2b", 0, 0.5, 0.5]], "relaxed_in": "r²SCAN+rVV10", "starting_structure": "a calculated one from the Alexandria database"}, "ground_state": {"method": "r²SCAN+rVV10", "program": "dft", "energy_above_hull_meV_per_atom": 14, "magnetic_order": "none"}, "notes_on_the_results": {"notes": ["Every transition is moved up by 0.25 eV, which makes the least direct gap 1.12 eV, as in HSE06. The band gap in HSE06 is 1.08 eV, and without phonons nothing is absorbed between the two.", "The transition across r²SCAN+rVV10's least direct gap, at Γ, is weak: its Kane energy 2|p|²/m is 0.93 eV, as a mean over polarisations (2.8 along a, 0.00 along b and 0.00 along c). The first transition at that point whose mean Kane energy is 1 eV or more lies 0.21 eV higher.", "Some polarisation reaches 1 per μm at 1.14 eV, and at 1.48 eV all of them do, a spread of 0.34 eV. By axis, it is first reached at 1.14 eV along a, 1.35 eV along b and 1.48 eV along c.", "Up to 8 eV, the mean ε₂, smoothed by 0.1 eV, has peaks of 4.2 at 2.8 eV and 6.3 at 4.0 eV.", "Light of 589 nm lies above the direct gap, so the index there is the real part of a complex one, which we haven't tested and which can change fast with the wavelength. The mean index rises by 0.0623 from 656 to 486 nm, for an Abbe number of 25.9, which doesn't count, since the crystal absorbs at or near those wavelengths.", "Sunlight (AM1.5G) offers 44.6 mA/cm² above the band gap of 1.08 eV, of which a film 500 nm thick on a mirror, with no reflection at its front, absorbs 38.5. With only the radiative loss of a perfect absorber with that gap, a film's efficiency would be 27.8%.", "The remaining notes are on the crystal's structure and ground state.", "At its size, the gap in r²SCAN+rVV10 is typically 20 to 40% too narrow, by our tests, and can be under half the real one."]}, "run_times": {"this_property": ["HSE06 single point with band energies (11 atoms, 48 k-points, bands at 3 k-points): 26 s on 16 vCPUs (AMD EPYC).", "r²SCAN+rVV10 single point with independent-particle optics (11 atoms, 120 k-points, 60-point k-mesh for the optics, 123 bands, k·p interpolation between the k-points): 59 s on 4 vCPUs (AMD EPYC).", "r²SCAN+rVV10 single point with independent-particle optics (11 atoms, 120 k-points, 1 k-point for the optics, 19 empty bands): 40 s on 4 vCPUs (AMD EPYC).", "Together these used 14 vCPU-minutes."]}}